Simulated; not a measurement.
{"formula": "GaPaCl5", "space_group": "C2/c", "property": "band gap", "method": {"name": "HSE06, without phonons or spin–orbit coupling", "program": "dft", "known_error": "We have no test on such magnets, and in our tests on four magnetic dioxides of actinides HSE06 missed the measured gap by 0.3 eV on average."}, "notes": ["Spin–orbit coupling, which is left out, splits a partly filled f shell, and may change this gap markedly.", "Coordinates of k are in the reciprocal axes of the conventional cell.", "The remaining notes are on the crystal's structure and ground state.", "Few compounds of Pa have been made, so a missing competing phase is likelier than usual.", "A partly filled 5f shell has several states in r²SCAN, and a calculation can end in one that is up to 0.1 eV per atom above the lowest, with another gap and another ranking of the magnetic orders.", "r²SCAN puts the filled 5f levels of protactinium too high and the empty ones too low, so the real gap may be much wider than r²SCAN's, as it was by 1.5 to 2 eV in our tests of three dioxides.", "r²SCAN+rVV10 can choose the wrong magnetic order, or give one to a crystal that really has none."], "caution": "The crystal's structure or ground state is in some doubt; see the notes after the results.", "structure": {"cell": {"a": 11.48, "b": 7.945, "c": 10.628, "beta": 114.47}, "sites": [["Ga", "4e", 0, 0.4912, 0.25], ["Pa", "4a", 0, 0, 0], ["Cl", "4e", 0, 0.0858, 0.25], ["Cl", "8f", 0.0906, 0.3025, 0.9974], ["Cl", "8f", 0.2281, 0.1213, 0.633]], "relaxed_in": "r²SCAN+rVV10", "starting_structure": "a calculated one from the Alexandria database"}, "values": {"band_gap_eV": 3.29, "gap_type": "direct", "valence_top_at": "zone-boundary point k = (1, 0, −0.5)", "conduction_bottom_at": "zone-boundary point k = (1, 0, −0.5)", "least_direct_gap_eV": 3.29, "band_gap_with_spin_orbit_eV": null}, "ground_state": {"method": "r²SCAN+rVV10", "program": "dft", "energy_above_hull_meV_per_atom": 126, "band_gap_eV": 1.15, "band_gap_with_spin_orbit_eV": 0.88, "magnetic_order": "antiferromagnetic", "kind_of_order_is_decided_in_this_method": false}, "notes_on_the_results": {"notes": ["The valence bands are as high at the zone-boundary point k = (1, 0, 0), to within 0.01 eV.", "HSE06 with spin–orbit coupling isn't set up here for magnets. The change that the coupling makes in r²SCAN+rVV10 would leave a gap of 3.02 eV, but what it does to this partly filled shell there needn't hold in HSE06.", "The remaining notes are on the crystal's structure and ground state.", "The crystal's relaxation moved far from the starting structure.", "The ground state's moments on protactinium are the spins alone, without the orbital moments that spin–orbit coupling brings. The real moments on protactinium, and their order, may be quite different, or they may vanish.", "The magnetic order is undecided, since the lowest states are too close to rank with confidence.", "The gap depends on the order: in r²SCAN+rVV10 and on the same k-points, another state, with a net moment of 1.0 μB per formula unit, has a gap that is 0.13 eV narrower."]}, "run_times": {"this_property": ["HSE06 single point with band energies, 2 runs (14 atoms, 18 k-points, spin-polarised): 8.2 min (bands at 7 k-points) and 8.5 min (bands at 9 k-points) on 16 vCPUs (Intel Xeon).", "PBEsol+U single point, 2 runs (14 atoms, 9 k-points, spin-polarised): 37 to 67 s each on 4 vCPUs (Intel Xeon).", "PBEsol+U search for the lowest filling of the orbitals (14 atoms, 9 k-points, spin-polarised, light settings): 2.0 min on 4 vCPUs (Intel Xeon).", "Together these used 4.7 vCPU-hours."]}}